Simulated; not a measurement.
{"formula": "BaCrF5", "space_group": "P2_12_12_1", "property": "band gap and magnetic moments under pressure", "method": {"name": "r²SCAN+U (U = 1 eV on Cr), from cells of slightly less and more volume with the shape and atoms relaxed, at 0 K", "program": "dft", "known_error": "In our tests of r²SCAN on nine mostly stiff crystals without moments, the gap's dE/d ln V was on average 1.0 eV from the measured one and its dE/dP 7 meV per GPa, though a soft crystal's error per GPa can be many times that, and those tests say nothing of a magnet's slopes."}, "notes": ["The remaining notes are on the crystal's structure and ground state.", "In our tests on five chlorides and bromides, the gap in r²SCAN with a U was up to 1.5 eV too narrow. We have tested no fluoride, whose gap may be several eV too narrow.", "r²SCAN+U can choose the wrong magnetic order, or give one to a crystal that really has none."], "caution": "Some of these results are doubtful; see the notes after them.", "structure": {"cell": {"a": 4.911, "b": 5.71, "c": 13.941}, "sites": [["Ba", "4a", 0.2284, 0.1592, 0.1583], ["Cr", "4a", 0.1727, 0.1459, 0.4156], ["F", "4a", 0.0139, 0.8702, 0.0021], ["F", "4a", 0.0236, 0.8954, 0.4862], ["F", "4a", 0.1282, 0.6506, 0.1684], ["F", "4a", 0.174, 0.0743, 0.8297], ["F", "4a", 0.1937, 0.6019, 0.8393]], "relaxed_in": "r²SCAN+U (U = 1 eV on Cr)", "starting_structure": "a calculated one from the Materials Project"}, "values": {"gap_slope_with_pressure_meV_per_GPa": 16.9, "gap_slope_with_log_volume_eV": -0.79, "least_direct_gap_slope_with_log_volume_eV": -0.75, "log_moment_slope_with_log_volume": 0.02, "hydrostatic_bulk_modulus_GPa": 47.0}, "ground_state": {"method": "r²SCAN+U", "program": "dft", "energy_above_hull_meV_per_atom": 0, "band_gap_eV": 4.06, "magnetic_order": "antiferromagnetic"}, "notes_on_the_results": {"notes": ["With 2% less and more volume (steps of 0.02 in ln V), and the shape and atoms relaxed, in the same magnetic order, the pressure changes by +1.03 and −0.85 GPa, which is a bulk modulus of 47.0 GPa. Each 1% of volume changes a by 0.62%, b by 0.23% and c by 0.15%.", "The r²SCAN+U gap changes by +16 meV when squeezed and by −16 meV when stretched, so dE/d ln V is −0.79 eV and dE/dP is 16.9 meV per GPa.", "The least direct gap changes by +15 meV when squeezed and by −15 meV when stretched, so its dE/d ln V is −0.75 eV and its dE/dP is 16.0 meV per GPa.", "The integral of the spin density's size, which is 0.44 μB per atom, changes by −0.04% when squeezed and by +0.04% when stretched, so d ln m/d ln V is 0.02.", "A slope of under 1 eV in the volume is within the method's error, so even its sign is unsure."]}, "run_times": {"this_property": ["r²SCAN+U relaxation in a fixed cell, 6 runs (28 atoms, 100 k-points, spin-polarised): from 2.0 min (3 steps) to 2.8 min (5 steps) on 16 vCPUs (AMD EPYC), summing to 15 min.", "r²SCAN+U single point with band energies, 3 runs (28 atoms, 100 k-points, bands at 47 k-points, spin-polarised): 73 s to 2.5 min each on 16 vCPUs (AMD EPYC), summing to 5.1 min.", "Together these used 5.3 vCPU-hours."]}}